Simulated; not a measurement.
{"formula": "Cs2TlMnCl6", "space_group": "Fm-3m", "property": "relaxed structure and formation energy", "method": {"name": "r²SCAN+U+rVV10 (U = 1.7 eV on Mn)", "program": "our DFT code", "known_error": "On oxides and halides with a U in our tests, it missed measured formation enthalpies by 0.03 eV per atom and volumes by 2% on average. Its competing phases and elements may have used any of our builds. Put on one zero, their energies agreed within 0.13 meV per atom in nine of ten, but about one magnetic run in fifty ended in another state."}, "notes": ["A learned potential took the relaxation's first steps, and DFT finished it. No distortion of lower symmetry was looked for, except any that an order of spins or orbitals brings, so the crystal may be unstable against one.", "The values with spin–orbit coupling rest on a further run, with no atom moved and the spins started along c. All the others leave it out. In our tests on six compounds, our DFT code and VASP differed by 0.01 eV per atom on average in the coupling's effect on the formation energy.", "The hull is built from a list of measured and predicted phases of these elements, in the same method. Most of those were relaxed by a learned potential and then loosely by DFT, which in a few left the potential's cell as it was.", "The energies of the metals with a U, and of O₂, F₂ and Cl₂, each have a shift that is fitted to measured formation enthalpies.", "The states at the Fermi level are averaged over about 0.1 eV.", "The formation energy is relative to bcc Cs, hcp Tl, Mn's fitted energy and Cl₂'s fitted energy.", "Our list of phases has no other structure of this formula, so none was compared.", "r²SCAN+U+rVV10 can choose the wrong magnetic order, or give one to a crystal that really has none."], "caution": "Some of these results are doubtful; see the notes after them.", "values": {"formation_energy_eV_per_atom": -1.742, "energy_above_hull_meV_per_atom": 33, "band_gap_eV": 0.0, "states_at_fermi_level_per_eV_per_atom": 0.16, "unenhanced_sommerfeld_coefficient_mJ_per_K2_per_mol_of_atoms": 0.37, "density_g_per_cm3": 4.15, "volume_Å3_per_atom": 29.51, "magnetic_order": "antiferromagnetic", "kind_of_order_is_decided_in_this_method": true, "net_moment_μB_per_formula_unit": 0.0, "formation_energy_with_spin_orbit_eV_per_atom": -1.727, "band_gap_with_spin_orbit_eV": 0.0, "states_at_fermi_level_with_spin_orbit_per_eV_per_atom": 0.16, "dimensions_of_bonding": 3, "is_polar": false, "nearest_neighbours_Å": {"Mn–Cl": 2.47, "Tl–Cl": 2.82, "Cs–Cl": 3.74}, "neighbours": {"Cs": "12 Cl at 3.74 Å [CsCl₁₂ cuboctahedron]", "Tl": "6 Cl at 2.82 Å [TlCl₆ octahedron]", "Mn": "6 Cl at 2.47 Å [MnCl₆ octahedron]", "Cl": "1 Mn at 2.47 Å, 1 Tl at 2.82 Å (Mn–Cl–Tl 180°) and 4 Cs at 3.74 Å"}, "lowest_mixture_of_other_formulas": [{"formula": "CsMnCl3", "space_group": "R-3m", "share_of_atoms": 0.5, "formation_energy_eV_per_atom": -1.982, "structure_is_from": "the Materials Project"}, {"formula": "Cs2TlCl5", "space_group": "Pnma", "share_of_atoms": 0.4, "formation_energy_eV_per_atom": -1.669, "structure_is_from": "the Materials Project"}, {"formula": "TlCl", "space_group": "Pm-3m", "share_of_atoms": 0.1, "formation_energy_eV_per_atom": -1.158, "structure_is_from": "the Materials Project"}], "energy_above_that_mixture_meV_per_atom": 33}, "structure": {"cell": {"a": 10.568}, "sites": [["Cs", "8c", 0.25, 0.25, 0.25], ["Tl", "4a", 0, 0, 0], ["Mn", "4b", 0.5, 0.5, 0.5], ["Cl", "24e", 0.2665, 0, 0]], "relaxed_in": "r²SCAN+U+rVV10 (U = 1.7 eV on Mn)", "before_relaxation": {"source": "a calculated one from the Alexandria database", "space_group": "Fm-3m", "cell": {"a": 10.842}, "sites": [["Cs", "8c", 0.25, 0.25, 0.25], ["Tl", "4a", 0, 0, 0], ["Mn", "4b", 0.5, 0.5, 0.5], ["Cl", "24e", 0.2771, 0, 0]]}}, "notes_on_the_results": {"notes": ["Through its 6 Cl, Tl shares corners with 6 Mn. Through its 6 Cl, Mn shares corners with 6 Tl. That count leaves out Cs.", "In its magnetic order, a distortion strains the crystal by up to 0.2%, which is averaged out in the structure that is given.", "Occupations of the d shells' natural orbitals, out of 1 for each spin, with U = 1.7 eV on Mn: Mn, majority 1.00 × 3, 0.95, 0.92 and minority 0.13, 0.12, 0.03 × 3.", "The electrons with a U may settle in several states, and this is the lowest that a search found in this cell.", "It has no gap, as the valence and conduction bands overlap, by at least 0.40 eV.", "With spin–orbit coupling it has no gap, as the valence and conduction bands overlap by at least 0.38 eV. Without it there is none, as they overlap by at least 0.40 eV. The two overlaps come from different k-points, so a change in them needn't all be the coupling's.", "The crystal comes out as a metal with its U, which suits insulators: a U favours moments, and an order of charges or orbitals that would open a gap can be missed."]}, "run_times": {"relaxation_and_ground_state": ["The learned potential PET-OMat, first guess at the structure, which DFT may not use (10 atoms): 8 s on 4 vCPUs (Intel Xeon).", "Our DFT code, r²SCAN+U+rVV10 single point, 15 runs (spin-polarised): from 7 s (10 atoms, 3×3×3 k-mesh) to 16 s (10 atoms, 128 k-points, light settings) on 4 vCPUs, summing to 3.0 min.", "Our DFT code, r²SCAN+U+rVV10 single point, 6 runs (spin-polarised): from 5 s (20 atoms, 64 k-points, light settings) to 34 s (20 atoms, 216 k-points) on 16 vCPUs, summing to 79 s.", "Our DFT code, r²SCAN+U+rVV10 search for the lowest filling of the orbitals, 2 runs (spin-polarised, light settings): 10 s (10 atoms, 2×2×2 k-mesh) and 28 s (20 atoms, 4 k-points) on 4 vCPUs.", "Our DFT code, r²SCAN+U+rVV10 relaxation, 2 runs (spin-polarised): 17 s (10 atoms, 5×5×5 k-mesh, 8 steps) and 25 s (20 atoms, 64 k-points, 4 steps) on 16 vCPUs (Intel Xeon).", "Our DFT code, r²SCAN+U+rVV10 single point with band energies, 3 runs (20 atoms, 216 k-points, spin-polarised): from 11 s (bands at 7 k-points) to 61 s (bands at 66 k-points) on 16 vCPUs, summing to 85 s.", "Our DFT code, r²SCAN+U+rVV10 single point with density of states (20 atoms, 32 k-points, 256-point k-mesh for the density of states, spin-polarised): 32 s on 16 vCPUs (Intel Xeon).", "Our DFT code, r²SCAN+U+rVV10+SOC single point with density of states (20 atoms, 32 k-points, 256-point k-mesh for the density of states): 32 s on 16 vCPUs (AMD EPYC).", "Our DFT code, r²SCAN+U+rVV10+SOC single point with band energies (20 atoms, 32 k-points, bands at 12 k-points): 55 s on 16 vCPUs (Intel Xeon).", "Together these used 1.7 vCPU-hours."]}}